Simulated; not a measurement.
{"formula": "CuTe2", "space_group": "P-3m1", "property": "one free layer's structure and bands, and the energy to peel it off the crystal", "method": {"name": "r²SCAN+rVV10", "program": "dft", "known_error": "In our tests its exfoliation energies lay within the wide scatter of measurements for three crystals and 35% under the one measurement for a fourth, and of gapless layers only graphene has been compared, whose work function it put 0.3 eV too low."}, "notes": ["Energies are for each Å² that the layer has in the crystal.", "The layer's values leave out spin–orbit coupling.", "The shortest contact between the crystal's layers is Te–Te.", "The layer was relaxed with about 14 Å of vacuum between its images, keeping its symmetry, and wasn't tested for distortions or unstable vibrations. Its cell is converged to about 0.3% by its stress, with any steps made between relaxations in fixed cells.", "The space group and the ground state are the bulk crystal's, as are the sizes of the errors in the later notes, though their warnings about the method hold for the layer too."], "caution": "The crystal's structure or ground state is in some doubt; see the notes after the results.", "structure": {"free_layer": {"layer_group_in_its_standard_setting": "p-3m1", "cell": {"a": 3.579, "b": 3.579, "gamma": 120.0}, "columns": ["element", "x", "y", "height_Å"], "atoms": [["Cu", 0.0, 0.0, 0.0], ["Te", 0.3333, 0.6667, -1.656], ["Te", 0.6667, 0.3333, 1.656]], "relaxed_in": "r²SCAN+rVV10"}, "bulk_crystal": {"cell": {"a": 3.978, "c": 5.09}, "sites": [["Cu", "1a", 0, 0, 0], ["Te", "2d", "1/3", "2/3", 0.2734]], "relaxed_in": "r²SCAN+rVV10", "starting_structure": "a calculated one from the Alexandria database"}}, "values": {"exfoliation_energy_meV_per_Å2": 56.6, "exfoliation_energy_meV_per_atom": 259, "exfoliation_energy_without_relaxing_the_layer_meV_per_Å2": 75.1, "layer_band_gap_eV": 0.0, "layer_states_at_fermi_level_per_eV_per_atom": 1.25, "layer_work_function_eV": 5.14, "layer_magnetic_order": "none", "layer_thickness_between_outermost_nuclei_Å": 3.31, "layer_strain_when_freed_percent": -10.0, "layer_spacing_in_the_crystal_Å": 5.09, "shortest_contact_between_layers_Å": 3.26}, "ground_state": {"method": "r²SCAN+rVV10", "program": "dft", "energy_above_hull_meV_per_atom": 31, "magnetic_order": "none"}, "notes_on_the_results": {"notes": ["The remaining notes are on the crystal's structure and ground state.", "Another structure of this formula, one built by analogy with a form of AuTe₂, in space group P2/c, lies 16 meV per atom below the crystal.", "Another structure of this formula, one from the Materials Project in space group Pa-3, lies 6 meV per atom below the crystal."]}, "run_times": {"this_property": ["r²SCAN+rVV10 single point, 9 runs (3 atoms): from 8 s (256 k-points, cell with vacuum) to 27 s (2,548 k-points) on 4 vCPUs, summing to 2.6 min.", "r²SCAN+rVV10 single point (3 atoms, 2,548 k-points): 15 s on 16 vCPUs (AMD EPYC).", "r²SCAN+rVV10 relaxation in a fixed cell, 4 runs (3 atoms, 196 k-points, spin-polarised, cell with vacuum, 4 steps): 8 to 11 s each on 16 vCPUs (AMD EPYC), summing to 39 s.", "r²SCAN+rVV10 relaxation in a fixed cell, 5 runs (3 atoms, 196 k-points, cell with vacuum): from 7 s (3 steps) to 10 s (4 steps) on 4 vCPUs (AMD EPYC), summing to 43 s.", "r²SCAN+rVV10 single point with band energies (3 atoms, 256 k-points, bands at 138 k-points, cell with vacuum): 13 s on 4 vCPUs (AMD EPYC).", "Together these used 28 vCPU-minutes."]}}